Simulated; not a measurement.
{"formula": "ZrTi2Au6", "space_group": "C2/m", "property": "Mössbauer parameters", "of": {"nucleus": "197Au"}, "method": {"name": "r²SCAN", "program": "dft", "known_error": "Those of linear gold(I) were 11 to 38% too small, and those of square-planar gold(III) up to 1.9 mm/s off, most of all where the measured one is near zero. These runs use the DFT code's usual PAW data, as the ground state did."}, "notes": ["The hyperfine field rests on the calculated magnetic order, leaves out its orbital and dipolar parts, which can be as large, and isn't given as a value. It has hardly been tested at this nucleus, and may be several times off.", "Spin–orbit coupling is left out, which can move the gradients at and beside Au. In our tests it moved some heavy elements' by next to nothing, and Bi's in Bi₂Se₃ by over half.", "The gradients are those of the magnetic state, whose order, uneven filling of the orbitals or slight distortion can give a site a gradient or an asymmetry that the structure's symmetry forbids.", "The line was fitted to shifts from −1.47 to +2.45 mm/s, so one outside that range may be further off.", "The remaining notes are on the crystal's structure and ground state.", "r²SCAN can give a metal moments that are too large, or that the real one lacks, and can choose the wrong order."], "structure": {"cell": {"a": 4.937, "b": 15.096, "c": 4.948, "beta": 119.95}, "sites": [["Zr", "2a", 0, 0, 0], ["Ti", "4h", 0, 0.1669, 0.5], ["Au", "4i", 0.3299, 0, 0.6668], ["Au", "8j", 0.1644, 0.3324, 0.8334]], "relaxed_in": "r²SCAN", "starting_structure": "a calculated one from the Alexandria database"}, "values": {"sites": {"Au1": {"isomer_shift_mm_per_s": null, "quadrupole_splitting_mm_per_s": -0.93, "Vzz_1e21_V_per_m2": -8.71, "asymmetry": 0.11, "Vzz_axis": "along its bonds to Au and Zr", "contact_hyperfine_field_T": null}, "Au2": {"isomer_shift_mm_per_s": null, "quadrupole_splitting_mm_per_s": -1.23, "Vzz_1e21_V_per_m2": -10.7, "asymmetry": 0.73, "Vzz_axis": "at 84° to its shortest bond (to Au)", "contact_hyperfine_field_T": null}}}, "ground_state": {"method": "r²SCAN", "program": "dft", "energy_above_hull_meV_per_atom": 95, "magnetic_order": "antiferromagnetic"}, "notes_on_the_results": {"notes": ["The parameters are for atoms at rest. Velocities are for the γ ray of 77.3 keV. The splitting has the sign of eQVzz, for the ground level's tabulated quadrupole moment Q of +547 mb (Stone, IAEA, INDC(NDS)-0833, 2021). A site's number counts its element's sites in the structure's order.", "At Au1 the isomer shift comes out as +4.52 mm/s.", "At Au1 the calculation gives a contact hyperfine field of size 22.3 T.", "At Au2 the isomer shift comes out as +3.66 mm/s.", "At Au2 the calculation gives a contact hyperfine field of size 11.4 T.", "By Löwdin's projections in the DFT code, Au1's d orbitals hold 9.59 electrons, and dxy + dx²−y² − (dxz + dyz)/2 − dz² is +0.05, with z along the axis of Vzz; Au2's d orbitals hold 9.62 electrons, and dxy + dx²−y² − (dxz + dyz)/2 − dz² is +0.04, with z along the axis of Vzz. These counts move charge from anions to cations, so they compare only between sites with like neighbours, and to about 0.03 electron. A positive imbalance makes Vzz more positive, but uneven p orbitals, which aren't counted, often outweigh it.", "The isomer shift is against a source in Pt, from the density at the nucleus by a straight line that is fitted to the measured shifts of 12 sites. It misses those by nearly a fifth of their range, so the shift isn't given as a value."]}, "run_times": {"this_property": ["r²SCAN single point with electric field gradients (18 atoms, 600 k-points, spin-polarised): 6.3 min on 16 vCPUs (Intel Xeon).", "r²SCAN single point with electric field gradients on a coarser k-mesh as a check (18 atoms, 300 k-points, spin-polarised): 4.2 min on 16 vCPUs (Intel Xeon).", "r²SCAN single point (18 atoms, 300 k-points, spin-polarised): 3.3 min on 16 vCPUs (Intel Xeon).", "Together these used 3.7 vCPU-hours."]}}